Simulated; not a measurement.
{"formula": "Y2Pd5Pt", "space_group": "Pbam", "property": "electric field gradients and quadrupole couplings", "method": {"name": "r²SCAN", "program": "our DFT code", "known_error": "These runs use's own PAW data, which differ from the ground state's."}, "notes": ["The gradients are for atoms at rest. Vzz is the tensor's principal value of largest size. A coupling is the size of eQVzz/h, for the isotope's tabulated quadrupole moment Q (Stone, IAEA, INDC(NDS)-0833, 2021). A site's number counts its element's sites in the structure's order.", "Spin–orbit coupling is left out, which can move the gradients at and beside Pt. In our tests it moved some heavy elements' by next to nothing, and Bi's in Bi₂Se₃ by over half.", "We haven't compared a gradient at Pt with measurement, so the known error doesn't cover it."], "caution": "Some of these results are doubtful; see the notes after them.", "values": {"sites": {"Y": {"Vzz_1e21_V_per_m2": 0.78, "asymmetry": 0.01}, "Pd1": {"Vzz_1e21_V_per_m2": -9.57, "asymmetry": 0.05, "isotope": "105Pd", "quadrupole_coupling_size_MHz": 153, "highest_NQR_line_MHz": 45.8}, "Pd2": {"Vzz_1e21_V_per_m2": -9.67, "asymmetry": 0.11, "isotope": "105Pd", "quadrupole_coupling_size_MHz": 154, "highest_NQR_line_MHz": 46.2}, "Pd3": {"Vzz_1e21_V_per_m2": -9.58, "asymmetry": 0.03, "isotope": "105Pd", "quadrupole_coupling_size_MHz": 153, "highest_NQR_line_MHz": 45.9}, "Pt": {"Vzz_1e21_V_per_m2": -19.7, "asymmetry": 0.01, "Vzz_axis": "at 46° to its shortest bond (to Pd)"}}}, "structure": {"cell": {"a": 5.791, "b": 11.587, "c": 4.097}, "sites": [["Y", "4g", 0.2506, 0.1246, 0], ["Pd", "2b", 0, 0, 0.5], ["Pd", "4g", 0.2499, 0.3748, 0], ["Pd", "4h", -0.0002, 0.7495, 0.5], ["Pt", "2d", 0, 0.5, 0.5]], "relaxed_in": "r²SCAN", "starting_structure": "a calculated one from the Alexandria database"}, "ground_state": {"method": "r²SCAN", "program": "our DFT code", "energy_above_hull_meV_per_atom": 2, "magnetic_order": "none"}, "notes_on_the_results": {"notes": ["Among the atoms of Pt, Vzz lies along 2 different directions.", "By Löwdin's projections in our DFT code, Pt's d orbitals hold 9.11 electrons, and dxy + dx²−y² − (dxz + dyz)/2 − dz² is 0.00, with z along the axis of Vzz. These counts move charge from anions to cations, so they compare only between sites with like neighbours, and to about 0.03 electron. A positive imbalance makes Vzz more positive, but uneven p orbitals, which aren't counted, often outweigh it.", "The gradient at Pd1, Pd2, Pd3 and Pt is what is left of large parts that cancel. In our repeats of gradients over 0.3 × 10²¹ V/m² that passed our other checks, our DFT code's and VASP's sizes differed by over a quarter at 3 of 36 sites of Pd.", "At Y, Pd1, Pd2 and Pd3, a coarser mesh of k-points may change the gradient by up to a quarter, or by 0.04 × 10²¹ V/m² where it is small."]}, "run_times": {"this_property": ["Our DFT code, r²SCAN single point with electric field gradients (16 atoms, 704 k-points): 3.3 min on 4 vCPUs (Intel Xeon).", "Our DFT code, r²SCAN single point with electric field gradients on a coarser k-mesh as a check (16 atoms, 324 k-points): 67 s on 4 vCPUs (Intel Xeon).", "Our DFT code, r²SCAN single point (16 atoms, 324 k-points): 35 s on 16 vCPUs (Intel Xeon).", "Together these used 27 vCPU-minutes."]}}